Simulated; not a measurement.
{"formula": "Sr5BiNi2O10", "space_group": "I4/mmm", "property": "relaxed structure and formation energy", "method": {"name": "r²SCAN+U (U = 2.4 eV on Ni)", "program": "dft", "known_error": "On oxides and halides with a U in our tests, it missed measured formation enthalpies by 0.03 eV per atom and volumes by 1% on average. Its competing phases and elements may have used any of our builds. Put on one zero, their energies agreed within 0.13 meV per atom in nine of ten, but about one magnetic run in fifty ended in another state."}, "notes": ["A learned potential took the relaxation's first steps, and DFT finished it. No distortion of lower symmetry was looked for, except any that an order of spins or orbitals brings, so the crystal may be unstable against one.", "The values with spin–orbit coupling rest on a further run, with no atom moved and the spins started along c. All the others leave it out. In our tests on four compounds of Pb, formation energies lay 0.12 eV per atom below measured enthalpies on average without the coupling, and 0.03 below with it.", "The hull is built from a list of measured and predicted phases of these elements, in the same method. Most of those were relaxed by a learned potential and then loosely by DFT, which in a few left the potential's cell as it was.", "The energies of the metals with a U, and of O₂, F₂ and Cl₂, each have a shift that is fitted to measured formation enthalpies.", "The states at the Fermi level are averaged over about 0.1 eV.", "A label such as Sr1 counts that element's sites, in the structure's order.", "The formation energy is relative to fcc Sr (ferromagnetic in r²SCAN, unlike the real metal; the moments lower that metal by about 8 meV per Sr atom), rhombohedral Bi, Ni's fitted energy and O₂'s fitted energy.", "Our list of phases has no other structure of this formula, so none was compared.", "r²SCAN+U can choose the wrong magnetic order, or give one to a crystal that really has none."], "caution": "Some of these results are doubtful; see the notes after them.", "structure": {"cell": {"a": 5.312, "c": 17.667}, "sites": [["Sr", "2a", 0, 0, 0], ["Sr", "8g", 0, 0.5, 0.151], ["Bi", "2b", 0, 0, 0.5], ["Ni", "4e", 0, 0, 0.2463], ["O", "4c", 0, 0.5, 0], ["O", "4e", 0, 0, 0.1353], ["O", "4e", 0, 0, 0.3751], ["O", "8f", 0.25, 0.25, 0.25]], "relaxed_in": "r²SCAN+U (U = 2.4 eV on Ni)", "before_relaxation": {"source": "a calculated one from the Materials Project", "space_group": "I4/mmm", "cell": {"a": 5.345, "c": 18.126}, "sites": [["Sr", "2a", 0, 0, 0], ["Sr", "8g", 0, 0.5, 0.1505], ["Bi", "2b", 0, 0, 0.5], ["Ni", "4e", 0, 0, 0.2438], ["O", "4c", 0, 0.5, 0], ["O", "4e", 0, 0, 0.1326], ["O", "4e", 0, 0, 0.3785], ["O", "8f", 0.25, 0.25, 0.25]]}}, "values": {"formation_energy_eV_per_atom": -2.213, "energy_above_hull_meV_per_atom": 66, "band_gap_eV": 0.0, "states_at_fermi_level_per_eV_per_atom": 0.15, "unenhanced_sommerfeld_coefficient_mJ_per_K2_per_mol_of_atoms": 0.35, "density_g_per_cm3": 6.16, "volume_Å3_per_atom": 13.85, "magnetic_order": "ferromagnetic", "kind_of_order_is_decided_in_this_method": true, "net_moment_μB_per_formula_unit": 1.01, "formation_energy_with_spin_orbit_eV_per_atom": -2.19, "band_gap_with_spin_orbit_eV": 0.0, "states_at_fermi_level_with_spin_orbit_per_eV_per_atom": 0.15, "dimensions_of_bonding": 3, "is_polar": false, "nearest_neighbours_Å": {"Ni–O": 1.88, "Bi–O": 2.21, "Sr–O": 2.39}, "neighbours": {"Sr1": "6 O (2 at 2.39 and 4 at 2.66 Å) [SrO₆ octahedron, uneven bonds]", "Sr2": "9 O (4 at 2.57, 3 at 2.67 and 2 at 2.70 Å)", "Bi": "6 O (2 at 2.21 and 4 at 2.66 Å, the nearest two 180° apart)", "Ni": "6 O (4 at 1.88, 1 at 1.96 and 1 at 2.28 Å) [NiO₆ octahedron, uneven bonds]", "O1": "4 Sr (2 at 2.66 and 2 at 2.67 Å) and 2 Bi at 2.66 Å", "O2": "1 Ni at 1.96 Å and 5 Sr (1 at 2.39 and 4 at 2.67 Å)", "O3": "1 Bi at 2.21 Å, 1 Ni at 2.28 Å (Bi–O–Ni 180°) and 4 Sr at 2.70 Å", "O4": "2 Ni at 1.88 Å (180° apart) and 4 Sr at 2.57 Å"}, "shortest_distances_of_other_pairs_Å": {"Sr–Ni": 3.14, "Sr–Sr": 3.5, "Sr–Bi": 3.76, "Ni–Ni": 3.76}, "lowest_mixture_of_other_formulas": [{"formula": "Sr6Bi2O11", "space_group": "P1", "share_of_atoms": 0.528, "formation_energy_eV_per_atom": -2.461, "structure_is_by_analogy": true}, {"formula": "Sr3Ni2O6", "space_group": "R-3c", "share_of_atoms": 0.306, "formation_energy_eV_per_atom": -2.205, "structure_is_by_analogy": true}, {"formula": "NiO", "space_group": "Fm-3m", "share_of_atoms": 0.111, "formation_energy_eV_per_atom": -1.234, "structure_is_from": "the Materials Project"}, {"formula": "SrO", "space_group": "Fm-3m", "share_of_atoms": 0.056, "formation_energy_eV_per_atom": -3.05, "structure_is_from": "the Materials Project"}], "energy_above_that_mixture_meV_per_atom": 66}, "notes_on_the_results": {"notes": ["Through its 6 O, Sr1 shares edges with 8 Sr and 4 Bi, and corners with 4 Sr (Sr–O–Sr 180°) and 2 Ni. Through its 9 O, Sr2 shares faces with 5 Sr and 4 Ni, edges with 2 Sr and 2 Bi, and corners with 9 Sr. Through its 6 O, Bi shares edges with 12 Sr, and corners with 4 Bi (Bi–O–Bi 180°) and 2 Ni. Through its 6 O, Ni shares faces with 8 Sr, and corners with 1 Sr, 1 Bi and 4 Ni (Ni–O–Ni 180°).", "The relaxed crystal is itself among the listed phases, one from the Materials Project, and the Materials Project or the COD lists a sample in its space group.", "Occupations of the d shells' natural orbitals, out of 1 for each spin, with U = 2.4 eV on Ni: Ni, majority 1.00 × 3, 0.86, 0.77 and minority 1.00 × 3, 0.28, 0.26.", "The electrons with a U may settle in several states, and this is the lowest that a search found in this cell.", "The crystal comes out as a metal with its U, which suits insulators: a U favours moments, and an order of charges or orbitals that would open a gap can be missed."]}, "run_times": {"relaxation_and_ground_state": ["r²SCAN+U single point, 10 runs (18 atoms): from 7 s (147 k-points, light settings) to 25 s (147 k-points, spin-polarised, light settings) on 4 vCPUs (AMD EPYC), summing to 2.2 min.", "r²SCAN+U single point, 12 runs (spin-polarised): from 11 s (18 atoms, 200 k-points, light settings) to 1.7 min (72 atoms, 98 k-points) on 16 vCPUs (AMD EPYC), summing to 5.5 min.", "r²SCAN+U search for the lowest filling of the orbitals, 3 runs (18 atoms, 9 k-points, spin-polarised, light settings): 6 to 25 s each on 4 vCPUs (AMD EPYC), summing to 49 s.", "r²SCAN+U relaxation, 3 runs (spin-polarised): from 17 s (18 atoms, 147 k-points, 7 steps) to 1.7 min (72 atoms, 50 k-points, 9 steps) on 16 vCPUs (AMD EPYC), summing to 2.5 min.", "r²SCAN+U single point with band energies, 2 runs (18 atoms, 392 k-points, spin-polarised): 12 s (bands at 8 k-points) and 31 s (bands at 111 k-points) on 16 vCPUs (AMD EPYC).", "r²SCAN+U single point with density of states (18 atoms, 72 k-points, 576-point k-mesh for the density of states, spin-polarised): 15 s on 16 vCPUs (AMD EPYC).", "r²SCAN+U+SOC single point with density of states (18 atoms, 72 k-points, 576-point k-mesh for the density of states): 82 s on 16 vCPUs (AMD EPYC).", "Together these used 3.0 vCPU-hours."]}}